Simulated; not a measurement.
{"formula": "Zn2PdF6", "space_group": "P-31m", "property": "refractive index and optical absorption", "method": {"name": "r²SCAN by independent particles, moved to HSE06's gap, without excitons, local fields, phonons or spin–orbit coupling", "program": "dft", "known_error": "We have no test on magnets, and in our tests on 54 other crystals with direct gaps over 1.2 eV, it missed the refractive index measured below the gap by 3% on average."}, "notes": ["In a magnet one shift for all transitions is crude, and those within an ion's own shell, which colour many such crystals, are missing.", "The onsets share the error of HSE06's gap. In our one test on a magnet of a 4d or 5d metal HSE06's gap was about 2 eV wider than the measured one, and in 44 magnetic insulators of 3d metals it missed by 0.7 eV on average.", "The remaining notes are on the crystal's structure and ground state.", "r²SCAN can choose the wrong magnetic order, or give one to a crystal that really has none."], "caution": "The crystal's structure or ground state is in some doubt; see the notes after the results.", "values": {"refractive_index_at_long_wavelengths": 1.62, "electronic_permittivity": 2.61, "refractive_index_at_589_nm": 1.64, "refractive_index_at_589_nm_by_polarisation": {"across c": 1.64, "along c": 1.63}, "birefringence_at_long_wavelengths": 0.011, "birefringence_at_589_nm": 0.009, "abbe_number": 33, "onset_of_direct_absorption_at_1_per_μm_eV": 4.23, "onset_above_band_gap_eV": 0.09, "onset_of_direct_absorption_at_10_per_μm_eV": 4.29, "direct_absorption_at_589_nm_per_μm": 0, "efficiency_of_an_ideal_solar_cell_0.5_μm_thick_by_direct_absorption_percent": 0.0}, "structure": {"cell": {"a": 5.255, "c": 4.594}, "sites": [["Zn", "2c", "1/3", "2/3", 0], ["Pd", "1b", 0, 0, 0.5], ["F", "6k", 0.3473, 0, 0.234]], "relaxed_in": "r²SCAN", "starting_structure": "a calculated one from the Alexandria database"}, "ground_state": {"method": "r²SCAN", "program": "dft", "energy_above_hull_meV_per_atom": 23, "magnetic_order": "antiferromagnetic"}, "notes_on_the_results": {"notes": ["Every transition is moved up by 1.82 eV, which makes the least direct gap 4.23 eV, as in HSE06. The band gap in HSE06 is 4.14 eV, and without phonons nothing is absorbed between the two.", "The transition across r²SCAN's least direct gap is weak: its Kane energy 2|p|²/m is 0.02 eV, as a mean over polarisations (0.03 across c and 0.00 along c). No transition at that point up to 3.0 eV higher has a mean Kane energy of 1 eV. But absorption is strong just above that gap, so the transition across the least direct gap doesn't describe the edge.", "Up to 11 eV, the mean ε₂, smoothed, has 6 peaks, of which the lowest in energy and the most prominent are 1.5 at 4.3 eV, 0.48 at 5.2 eV, 1.9 at 5.9 eV and 1.7 at 7.8 eV.", "The remaining notes are on the crystal's structure and ground state.", "Without a U, the gap in r²SCAN of a compound with moments on an open d shell can be several times too narrow."]}, "run_times": {"this_property": ["HSE06 single point with band energies (18 atoms, 48 k-points, bands at 3 k-points, spin-polarised): 51 s on 16 vCPUs (AMD EPYC).", "r²SCAN single point with independent-particle optics, 2 runs (18 atoms, 196 k-points, spin-polarised): 17 s (1 k-point for the optics, 36 empty bands) and 6.0 min (60 empty bands) on 16 vCPUs (AMD EPYC).", "Together these used 1.9 vCPU-hours."]}}